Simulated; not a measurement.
{"formula": "Na4LiCo3O8", "space_group": "C2/m", "property": "band gap", "method": {"name": "HSE06, without phonons or spin–orbit coupling", "program": "dft", "known_error": "In our tests on 44 magnetic insulators of 3d metals, HSE06 missed the measured gap, mostly an edge of absorption, by 0.7 eV on average, and was usually too wide."}, "notes": ["The remaining notes are on the crystal's structure and ground state.", "r²SCAN+U can choose the wrong magnetic order, or give one to a crystal that really has none.", "With a U, an order of the d orbitals can distort a crystal far more than it really does."], "structure": {"cell": {"a": 9.979, "b": 5.791, "c": 6.171, "beta": 122.91}, "sites": [["Na", "2a", 0, 0, 0], ["Na", "2b", 0, 0.5, 0], ["Na", "4e", 0.25, 0.25, 0], ["Li", "2c", 0, 0, 0.5], ["Co", "2d", 0, 0.5, 0.5], ["Co", "4f", 0.25, 0.25, 0.5], ["O", "4i", 0.2408, 0, 0.6899], ["O", "4i", 0.268, 0, 0.3061], ["O", "8j", 0.0272, 0.2625, 0.3078]], "relaxed_in": "r²SCAN+U (U = 2.3 eV on Co)", "starting_structure": "a guess, made by putting other elements into another crystal's structure, and relaxing or resizing it with learned potentials"}, "values": {"band_gap_eV": 2.34, "gap_type": null, "least_direct_gap_eV": null, "sizes_of_the_largest_moments_within_atomic_spheres_μB": {"Co": 0.93}}, "ground_state": {"method": "r²SCAN+U", "program": "dft", "energy_above_hull_meV_per_atom": 22, "band_gap_eV": 1.1, "magnetic_order": "antiferromagnetic"}, "notes_on_the_results": {"notes": ["Whether the gap is direct is left open, since the calculated cell, of 32 atoms, is nearly 8 copies of a smaller one, whose bands it folds together.", "The remaining notes are on the crystal's structure and ground state.", "The crystal's structure is within 0.1 Å of space group R-3m.", "The crystal's relaxation began in space group R-3m with 16 atoms in the primitive cell, and didn't keep that symmetry."]}, "run_times": {"this_property": ["HSE06 single point with band energies (32 atoms, 24 k-points, bands at 6 k-points, spin-polarised): 4.1 min on 16 vCPUs (Intel Xeon)."]}}